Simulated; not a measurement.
{"formula": "Ti2GeSi", "space_group": "P2_1/m", "property": "thermal expansion", "method": {"name": "the quasi-harmonic approximation to first order (Grüneisen's relation), by finite displacements in r²SCAN", "program": "The DFT code for the forces and stresses, with our own scripts for the phonons and their sums", "known_error": "In our test of r²SCAN on 24 metals, mostly elements, the mean coefficient near 300 K was typically 10% from the measured one, and nine in ten were within 27%, while along an axis r²SCAN and PBEsol differed by up to 7 × 10⁻⁶/K in seven metals, and by 17 in a layered one."}, "notes": ["The phonons are frozen waves at 4 special wavevectors, in supercells of up to 16 atoms, with the crystal pulled and pushed by up to 0.8%.", "The modes and the stiffness are kept as at 0 K, so above 300 K a real crystal's coefficient usually rises further than these do.", "The full quasi-harmonic approximation, which lets the crystal soften as it swells and here, as a simplification, takes each frequency as a straight line in the strain, is no surer than the first order.", "The listed modes are at the volume of 0 K, and their Grüneisen parameters are for pressure from all sides. A single mode's is less sure than a group's, above all at a low frequency.", "In a metal the axes are much less sure than their mean.", "Left out are defects, melting and other changes of phase, and any anharmonicity beyond the modes' shift with strain.", "A mean coefficient is over the directions, and at one temperature unless a range is named. The bulk moduli are Reuss's bound. Those at 0 and 300 K are the static lattice's at those temperatures' volumes, so they have only the softening that comes from swelling. The modes are grouped by frequency, and their Grüneisen parameters are weighted by heat capacity. Those, the thermal pressures and any compliances are at the volume of 0 K with zero-point motion, and the mean coefficient is the thermal pressure over three times the modulus there.", "Wavevectors q are in the reciprocal axes of the conventional cell."], "values": {"mean_linear_expansion_at_300_K_1e-6_per_K": 9.1, "expansion_by_axis_at_300_K_1e-6_per_K": {"a": 6.9, "b": 8.9, "c": 11.4}, "principal_expansions_at_300_K_1e-6_per_K": [6.9, 8.9, 11.4], "mean_linear_expansion_by_temperature_1e-6_per_K": {"100 K": 4.2, "200 K": 7.8, "300 K": 9.1, "400 K": 9.6, "500 K": 9.9, "700 K": 10.2, "1000 K": 10.5, "1300 K": 10.7}, "mean_linear_expansion_from_300_to_1000_K_1e-6_per_K": 10.1, "fully_quasi_harmonic_expansion_at_300_K_1e-6_per_K": 9.4, "electrons_part_of_expansion_1e-6_per_K": 0.1, "mean_gruneisen_parameter_at_300_K": 1.61, "mean_frequency_by_third_of_the_modes_cm-1": {"lowest": 151, "middle": 246, "highest": 356}, "gruneisen_parameter_by_third_of_the_modes": {"lowest": 1.4, "middle": 1.8, "highest": 1.6}, "part_of_mean_expansion_by_third_of_the_modes_1e-6_per_K": {"lowest": 2.9, "middle": 3.3, "highest": 2.7}, "thermal_pressure_at_300_K_MPa_per_K": 3.8, "zero_point_swelling_percent_of_volume": 0.56, "volume_at_300_K_Å3_per_atom": 15.5, "density_at_300_K_g_per_cm3": 5.26, "static_bulk_modulus_GPa": 144, "bulk_modulus_at_0_K_GPa": 141, "bulk_modulus_at_300_K_GPa": 138, "heat_capacity_at_constant_pressure_at_300_K_J_per_K_mol_atoms": 22.4, "specific_heat_at_300_K_J_per_g_K": 0.457, "electrons_part_of_heat_capacity_J_per_K_mol_atoms": 0.2, "calculated_wavevectors": [{"at": "q = (0, 0, 1/2)", "percent_of_zone": 25.0, "modes_as_cm-1_and_gruneisen_parameter": [[82, 1.2], [104, 1.5], [113, 1.8], [130, 2.3], [136, 1.4], [144, 1.5], [151, 1.7], [178, 1.68], [179, 1.75], [207, 2.04], [208, 1.83], [229, 1.62], [263, 1.84], [269, 1.84], [277, 1.75], [283, 2.02], [298, 1.73], [302, 1.8], [342, 1.61], [343, 1.57], [348, 1.32], [383, 1.47], [409, 1.52], [449, 1.58]]}, {"at": "q = (1/2, 0, 1/2)", "percent_of_zone": 25.0, "modes_as_cm-1_and_gruneisen_parameter": [[113, 1.3], [118, 1.1], [127, 1.4], [144, 1.7], [162, 2.1], [164, 1.7], [182, 1.69], [195, 2.08], [196, 1.66], [229, 1.64], [232, 1.62], [240, 1.85], [253, 1.85], [268, 1.71], [277, 1.77], [277, 1.9], [286, 1.79], [287, 1.84], [317, 1.75], [347, 1.63], [349, 1.27], [375, 1.51], [404, 1.44], [448, 1.57]]}, {"at": "q = (0, 1/2, 1/2)", "percent_of_zone": 25.0, "modes_as_cm-1_and_gruneisen_parameter": [[129, 1.2], [129, 1.2], [142, 1.1], [142, 1.1], [172, 1.31], [172, 1.31], [186, 1.42], [186, 1.42], [220, 1.54], [220, 1.54], [240, 1.8], [240, 1.8], [261, 1.78], [261, 1.78], [273, 1.81], [273, 1.81], [306, 1.81], [306, 1.81], [328, 1.53], [328, 1.53], [358, 1.46], [358, 1.46], [448, 1.52], [448, 1.52]]}, {"at": "q = (1/2, 1/2, 1/2)", "percent_of_zone": 25.0, "modes_as_cm-1_and_gruneisen_parameter": [[139, 1.2], [139, 1.2], [157, 1.2], [157, 1.2], [191, 1.43], [191, 1.43], [192, 1.53], [192, 1.53], [224, 1.54], [224, 1.54], [237, 1.77], [237, 1.77], [262, 1.81], [262, 1.81], [270, 1.78], [270, 1.78], [294, 1.97], [294, 1.97], [318, 1.52], [318, 1.52], [357, 1.49], [357, 1.49], [445, 1.52], [445, 1.52]]}]}, "structure": {"cell": {"a": 5.04, "b": 3.675, "c": 6.623, "beta": 90.23}, "sites": [["Ti", "2e", 0.126, 0.25, 0.1672], ["Ti", "2e", 0.3637, 0.25, 0.6872], ["Ge", "2e", 0.8379, 0.25, 0.5505], ["Si", "2e", 0.6421, 0.25, 0.043]], "relaxed_in": "r²SCAN", "starting_structure": "an ordered model of a disordered alloy, made by putting other elements into a structure from the Materials Project or the Crystallography Open Database and relaxing it with the learned potential PET-OMat"}, "ground_state": {"method": "r²SCAN", "program": "dft", "energy_above_hull_meV_per_atom": 15, "magnetic_order": "none"}, "notes_on_the_results": {"notes": ["As a check, a set that samples the zone more coarsely (2 special wavevectors, in supercells of up to 16 atoms) gives a mean coefficient of 9.1 × 10⁻⁶/K and a mean Grüneisen parameter of 1.61. In one direction the two sets' coefficients differ by up to 1.0 × 10⁻⁶/K. Both sets were chosen by the learned potentials PET-OMAD and PET-MAD, which give 8.1 and 8.8 × 10⁻⁶/K for the mean coefficient, on structures that the potentials relaxed and DFT didn't.", "In the coarser set of wavevectors, the Grüneisen parameters of the groups of modes differ by up to 0.03, and their mean frequencies by up to 6%.", "No mode at these wavevectors has a negative Grüneisen parameter.", "In so low a symmetry the expansion's principal directions needn't be the cell's axes. That of the lowest coefficient lies at 4° to a, 90° to b and 86° to c, and that of the highest at 86° to a, 90° to b and 4° to c. At the rate that holds at 300 K, β changes by −0.04° for each 1000 K.", "In DFT the crystal has no imaginary mode at the wavevectors that were calculated for these numbers, near the volume that zero-point motion gives it. The electrons are smeared by 0.25 eV, which can hide an instability that comes from states near the Fermi level. The crystal is stable throughout the zone in the learned potentials PET-OMAD, PET-MAD and PET-OMat, on structures that the potentials relaxed and DFT didn't.", "A separate calculation of its harmonic spectrum, by frozen waves, found no imaginary mode at its own wavevectors."]}, "run_times": {"this_property": ["The learned potential PET-OMAD, relaxation, and quasi-harmonic phonons in supercells (8-atom unit cell): 2.6 min on 4 vCPUs (AMD EPYC).", "The learned potential PET-MAD, relaxation, and quasi-harmonic phonons in supercells (8-atom unit cell): 3.9 min on 4 vCPUs (AMD EPYC).", "The learned potential PET-OMat, relaxation, and quasi-harmonic phonons in supercells (8-atom unit cell): 2.8 min on 4 vCPUs (AMD EPYC).", "r²SCAN single point, 272 runs: from 10 s (8 atoms, 700 k-points) to 66 s (16 atoms, 112 k-points) on 16 vCPUs, summing to 1.7 h.", "Together these used 28 vCPU-hours."]}}